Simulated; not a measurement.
{"formula": "Na2H4Te2O7", "space_group": "P-1", "property": "Seebeck coefficient against doping and temperature", "of": {"carriers": "holes"}, "method": {"name": "Boltzmann equation at a constant relaxation time, on r²SCAN's bands with spin–orbit coupling", "program": "The DFT code and BoltzTraP2 26.3.1", "known_error": "In our only tests with gaps over 1 eV in r²SCAN, on three oxides and TiCoSb, whose gaps reach 2.2 eV, it fell short of all 14 measured coefficients, typically by a third. Our checks add no k-points between the lines that a note describes, so a value can occasionally be off by several times what they show, above all where many bands cross near an edge, as in a supercell."}, "notes": ["Each mass is that of one parabolic band with as many holes and the same conductivity or Seebeck coefficient.", "The values without an axis are for grains of all orientations side by side. In so low a symmetry the axes are the conductivity's principal ones, which are found anew at each doping and temperature.", "While one sign of carrier conducts, the coefficient depends on how the relaxation time changes with energy, and not on its length. The second set of values has scattering in proportion to the density of states, which in doped crystals missed measurements by more, nearly always falling short, and sometimes had the wrong sign.", "Doping only moves the Fermi level in the static crystal's bands, which is crude at 10²¹ per cm³. Phonon drag and polarons are left out, and whether the crystal can be so doped or so heated isn't calculated.", "The remaining notes are on the crystal's structure and ground state.", "The gap in r²SCAN is typically 20 to 30% too narrow, by our tests."], "caution": "Some of these results are doubtful; see the notes after them.", "structure": {"cell": {"a": 5.6, "b": 6.142, "c": 11.624, "alpha": 93.19, "beta": 92.28, "gamma": 102.51}, "sites": [["Na", "2i", 0.1022, 0.2777, 0.0498], ["Na", "2i", 0.395, 0.7184, 0.4332], ["H", "2i", 0.0896, 0.3932, 0.8089], ["H", "2i", 0.226, 0.4679, 0.6392], ["H", "2i", 0.3025, 0.5856, 0.8629], ["H", "2i", 0.4483, 0.6578, 0.687], ["Te", "2i", 0.0455, 0.9884, 0.637], ["Te", "2i", 0.4552, 0.9343, 0.1375], ["O", "2i", 0.0338, 0.7405, 0.3232], ["O", "2i", 0.1497, 0.484, 0.8814], ["O", "2i", 0.2293, 0.0513, 0.5025], ["O", "2i", 0.2656, 0.9977, 0.9489], ["O", "2i", 0.3686, 0.5762, 0.6153], ["O", "2i", 0.3804, 0.1053, 0.7181], ["O", "2i", 0.4176, 0.2218, 0.1773]], "relaxed_in": "r²SCAN", "starting_structure": "a measured one from the Crystallography Open Database"}, "values": {"net_doping_per_cm3": [1e+18, 1e+19, 1e+20, 1e+21], "seebeck_coefficient_microvolt_per_K": {"300 K": [718, 519, 322, 130], "600 K": [771, 573, 374, 175], "900 K": [800, 602, 403, 204]}, "seebeck_coefficient_with_scattering_by_density_of_states_microvolt_per_K": {"300 K": [678, 480, 286, 122], "600 K": [774, 576, 379, 190], "900 K": [815, 617, 419, 224]}, "seebeck_coefficient_by_axis_microvolt_per_K": {"best conducting": {"300 K": [724, 525, 328, 137], "600 K": [779, 581, 382, 184], "900 K": [808, 610, 411, 212]}, "second": {"300 K": [711, 513, 315, 115], "600 K": [750, 552, 353, 148], "900 K": [773, 574, 376, 173]}, "third": {"300 K": [692, 493, 295, 98], "600 K": [742, 544, 345, 145], "900 K": [770, 572, 373, 173]}}, "conductivity_over_relaxation_time_1e18_per_ohm_m_s": {"300 K": [0.0059, 0.059, 0.58, 4.9], "600 K": [0.0042, 0.041, 0.41, 3.7], "900 K": [0.0034, 0.034, 0.34, 3.2]}, "conductivity_over_relaxation_time_by_axis_1e18_per_ohm_m_s": {"best conducting": {"300 K": [0.013, 0.13, 1.2, 11], "600 K": [0.0093, 0.093, 0.93, 8.5], "900 K": [0.008, 0.08, 0.79, 7.5]}, "second": {"300 K": [0.0031, 0.031, 0.3, 2.5], "600 K": [0.002, 0.019, 0.19, 1.6], "900 K": [0.0014, 0.014, 0.14, 1.2]}, "third": {"300 K": [0.0021, 0.021, 0.2, 1.5], "600 K": [0.0012, 0.012, 0.11, 0.94], "900 K": [0.00084, 0.0083, 0.082, 0.72]}}, "fermi_level_below_the_valence_band_top_eV": {"300 K": [-0.16, -0.1, -0.04, 0.03], "600 K": [-0.37, -0.25, -0.13, 0.0], "900 K": [-0.59, -0.42, -0.24, -0.04]}, "conductivity_mass_in_electron_masses": {"300 K": [4.8, 4.8, 4.9, 5.7], "600 K": [6.8, 6.8, 6.9, 7.6], "900 K": [8.2, 8.2, 8.3, 8.9]}, "seebeck_mass_in_electron_masses": {"300 K": [5.7, 5.7, 5.6, 5.0], "600 K": [4.3, 4.3, 4.3, 3.9], "900 K": [3.6, 3.6, 3.6, 3.3]}, "highest_power_factor_over_relaxation_time_1e10_W_per_m_K2_s": {"300 K": 9.4, "600 K": 11, "900 K": 13}, "doping_at_that_power_factor_per_cm3": {"300 K": 5e+20, "600 K": 8e+20, "900 K": 1e+21}, "seebeck_coefficient_at_that_power_factor_microvolt_per_K": {"300 K": 184, "600 K": 192, "900 K": 204}, "gap_of_these_bands_eV": 4.12}, "ground_state": {"method": "r²SCAN", "program": "dft", "energy_above_hull_meV_per_atom": 0, "magnetic_order": "none"}, "notes_on_the_results": {"notes": ["The bands have a gap of 4.12 eV, against a gap of 4.17 eV without spin–orbit coupling.", "Within 0.3 eV of their top, the valence bands have maxima at a point near k = (0.28, 0.43, −0.47) (2 valleys). Here k is in the reciprocal axes of the conventional cell. Valleys with a barrier of under 15 meV between them count as one. Where two bands cross, the interpolation can make the crossing look like a valley.", "The sums count the calculated bands' states within 1.2 eV of the band edges, with BoltzTraP2's limit on the Fermi function's argument (fd._FD_XMAX) set to 60. For the second set, our script finds the mean squared velocity at each energy in bins of 0.005 meV, on up to eight randomly shifted k-meshes.", "BoltzTraP2 interpolated the bands from 1,684 k-points that symmetry leaves distinct, and misses further points near the edges by about 1 meV. The crystal's lattice planes lie up to 11.6 Å apart, so each k-point near a band edge was put on a line of 16 across the zone, at right angles to those planes. As a check, the sums were repeated with lines of half as many, and with a Fourier series that is smoother from one line to the next, each time with other random shifts. That changes the given tables of Seebeck coefficients and conductivities by 2% or less, with a coefficient's size taken as at least 86 μV/K and at most 500.", "The highest power factor is sought among the dopings of 10¹⁷ to 10²¹ per cm³ that give the coefficient the carriers' own sign, and leave the Fermi level within 0.5 eV of the gap. At 900 K it is still rising at one of those limits."]}, "run_times": {"this_property": ["r²SCAN+SOC single point with band energies, 4 runs (30 atoms, 24 k-points): from 30 s (bands at 7 k-points) to 3.9 min (bands at 134 k-points) on 16 vCPUs (Intel Xeon), summing to 8.9 min.", "r²SCAN+SOC single point with band energies, 7 runs (30 atoms, 24 k-points): from 2.1 min (bands at 199 k-points) to 4.8 min (bands at 200 k-points) on 16 vCPUs (Intel Xeon), summing to 24 min.", "BoltzTraP2, band interpolation and Boltzmann transport, 3 runs (30 atoms, 17 bands): from 25 s (844 irreducible k-points) to 72 s (1,684 irreducible k-points) on 4 vCPUs (AMD EPYC), summing to 2.6 min.", "BoltzTraP2, band interpolation and search for valleys (30 atoms, 17 bands, 293 irreducible k-points): 3 s on 4 vCPUs (Intel Xeon).", "Together these used 9.0 vCPU-hours."]}}